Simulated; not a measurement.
{"series": "Core levels after adsorption of Ga(NMe2)3 on hydroxylated crystalline oxides", "what_changes": "the oxide", "about": "These values are gathered from the members' own records, and the series may have further members that aren't given here. A pair of members is compared in the methods that have both. The methods disagree on it if two put it in opposite orders, each by more than any stated margin, and it's otherwise too close to tell if one is within that margin. Signs are counted likewise. A percentage is null where the mean size is within the margin. Agreement between methods doesn't show that they're right.", "quantities": [{"quantity": "Ga 2p3/2 binding energy from the clean face's vacuum level, in eV", "methods_and_checks": ["Plane-wave PAW DFT in VASP 6.6.1, as the difference of total energies with and without a core hole, corrected on a surface for the hole's periodic images. Each functional takes the same structure, which r²SCAN+rVV10 in our DFT code relaxed, mostly from a learned potential's proposal. Each element's binding energies are tied to one measured line, so the functionals' agreement on their size shows little, and it's their changes between members that test them. The runs have a frozen core, and on our test molecules r²SCAN's 2p shifts of Al, Si, P and S were on average 6 to 7% larger than all-electron PySCF's, by up to 0.6 eV, and some metals' were off by as large a share or more. A small shift whose initial- and final-state parts nearly cancel can be off by a larger one. A member with unlike atoms of an element gives the sort that its note names. Unless the quantity names an element, that atom can be of another element from one member to the next, as the one that binds comes first. Outside metals each face has its own zero, its vacuum level, so a change of binding energy between faces includes that of their potentials, and spectra wouldn't show it as it stands. Members can differ in their site and coverage, and their own records have the known errors."], "members": [{"member": "hydroxylated α-Al₂O₃(0001), with 15.3 bridging OH per nm²", "note": "2p3/2 of Ga in Ga(NMe2)3, bonded to 3 N, and to O of the surface; its sort is unchecked against measurements", "r²SCAN": 1121.57, "HSE06": 1121.62, "PBEsol": 1121.41}, {"member": "α-cristobalite SiO₂(101) with 4.9 single silanols per nm²", "note": "2p3/2 of Ga in Ga(NMe2)3, bonded to 3 N, and to O of the surface; its sort is unchecked against measurements", "r²SCAN": 1123.19, "HSE06": 1123.26, "PBEsol": 1123.03}], "agreement": {"margin": 0.1, "all methods": {"on_each_member's_sign": {"agree": 2, "disagree": 0}, "on_each_pair's_order": {"agree": 1, "disagree": 0}}, "HSE06 against r²SCAN": {"on_each_member's_sign": {"agree": 2, "disagree": 0}, "on_each_pair's_order": {"agree": 1, "disagree": 0}, "mean_difference": 0.06, "mean_absolute_difference_as_percent_of_the_mean_size": 0.0, "mean_absolute_difference_in_changes_between_members_as_percent_of_their_mean_size": 1.2}, "PBEsol against r²SCAN": {"on_each_member's_sign": {"agree": 2, "disagree": 0}, "on_each_pair's_order": {"agree": 1, "disagree": 0}, "mean_difference": -0.16, "mean_absolute_difference_as_percent_of_the_mean_size": 0.0, "mean_absolute_difference_in_changes_between_members_as_percent_of_their_mean_size": 0.0}}}, {"quantity": "shift from free Ga(NMe2)3's Ga bonded to 3 N, in eV", "methods_and_checks": ["Plane-wave PAW DFT in VASP 6.6.1, as the difference of total energies with and without a core hole, corrected on a surface for the hole's periodic images. Each functional takes the same structure, which r²SCAN+rVV10 in our DFT code relaxed, mostly from a learned potential's proposal. Each element's binding energies are tied to one measured line, so the functionals' agreement on their size shows little, and it's their changes between members that test them. The runs have a frozen core, and on our test molecules r²SCAN's 2p shifts of Al, Si, P and S were on average 6 to 7% larger than all-electron PySCF's, by up to 0.6 eV, and some metals' were off by as large a share or more. A small shift whose initial- and final-state parts nearly cancel can be off by a larger one. A member with unlike atoms of an element gives the sort that its note names. Unless the quantity names an element, that atom can be of another element from one member to the next, as the one that binds comes first. Outside metals each face has its own zero, its vacuum level, so a change of binding energy between faces includes that of their potentials, and spectra wouldn't show it as it stands. Members can differ in their site and coverage, and their own records have the known errors."], "members": [{"member": "hydroxylated α-Al₂O₃(0001), with 15.3 bridging OH per nm²", "note": "2p3/2 of Ga in Ga(NMe2)3, bonded to 3 N, and to O of the surface; counted from free Ga(NMe2)3's Ga bonded to 3 N; its sort is unchecked against measurements", "r²SCAN": -1.05, "HSE06": -1.08, "PBEsol": -1.07}, {"member": "α-cristobalite SiO₂(101) with 4.9 single silanols per nm²", "note": "2p3/2 of Ga in Ga(NMe2)3, bonded to 3 N, and to O of the surface; counted from free Ga(NMe2)3's Ga bonded to 3 N; its sort is unchecked against measurements", "r²SCAN": 0.57, "HSE06": 0.56, "PBEsol": 0.55}], "agreement": {"margin": 0.1, "all methods": {"on_each_member's_sign": {"agree": 2, "disagree": 0}, "on_each_pair's_order": {"agree": 1, "disagree": 0}}, "HSE06 against r²SCAN": {"on_each_member's_sign": {"agree": 2, "disagree": 0}, "on_each_pair's_order": {"agree": 1, "disagree": 0}, "mean_difference": -0.02, "mean_absolute_difference_as_percent_of_the_mean_size": 2.5, "mean_absolute_difference_in_changes_between_members_as_percent_of_their_mean_size": 1.2}, "PBEsol against r²SCAN": {"on_each_member's_sign": {"agree": 2, "disagree": 0}, "on_each_pair's_order": {"agree": 1, "disagree": 0}, "mean_difference": -0.02, "mean_absolute_difference_as_percent_of_the_mean_size": 2.5, "mean_absolute_difference_in_changes_between_members_as_percent_of_their_mean_size": 0.0}}}, {"quantity": "N 1s binding energy from the clean face's vacuum level, in eV", "methods_and_checks": ["Plane-wave PAW DFT in VASP 6.6.1, as the difference of total energies with and without a core hole, corrected on a surface for the hole's periodic images. Each functional takes the same structure, which r²SCAN+rVV10 in our DFT code relaxed, mostly from a learned potential's proposal. Each element's binding energies are tied to one measured line, so the functionals' agreement on their size shows little, and it's their changes between members that test them. The runs have a frozen core, and on our test molecules r²SCAN's 2p shifts of Al, Si, P and S were on average 6 to 7% larger than all-electron PySCF's, by up to 0.6 eV, and some metals' were off by as large a share or more. A small shift whose initial- and final-state parts nearly cancel can be off by a larger one. A member with unlike atoms of an element gives the sort that its note names. Unless the quantity names an element, that atom can be of another element from one member to the next, as the one that binds comes first. Outside metals each face has its own zero, its vacuum level, so a change of binding energy between faces includes that of their potentials, and spectra wouldn't show it as it stands. Members can differ in their site and coverage, and their own records have the known errors."], "members": [{"member": "hydroxylated α-Al₂O₃(0001), with 15.3 bridging OH per nm²", "note": "1s of N in Ga(NMe2)3, bonded to 2 C and Ga; its sort is unchecked against measurements", "r²SCAN": 402.29, "HSE06": 402.31, "PBEsol": 402.47}, {"member": "α-cristobalite SiO₂(101) with 4.9 single silanols per nm²", "note": "1s of N in Ga(NMe2)3, bonded to 2 C and Ga; the mean of 1 at 403.65 and 2 at 404.04 in r²SCAN; its sort is unchecked against measurements", "r²SCAN": 403.91, "HSE06": 403.97, "PBEsol": 404.09}], "agreement": {"margin": 0.1, "all methods": {"on_each_member's_sign": {"agree": 2, "disagree": 0}, "on_each_pair's_order": {"agree": 1, "disagree": 0}}, "HSE06 against r²SCAN": {"on_each_member's_sign": {"agree": 2, "disagree": 0}, "on_each_pair's_order": {"agree": 1, "disagree": 0}, "mean_difference": 0.04, "mean_absolute_difference_as_percent_of_the_mean_size": 0.0, "mean_absolute_difference_in_changes_between_members_as_percent_of_their_mean_size": 2.5}, "PBEsol against r²SCAN": {"on_each_member's_sign": {"agree": 2, "disagree": 0}, "on_each_pair's_order": {"agree": 1, "disagree": 0}, "mean_difference": 0.18, "mean_absolute_difference_as_percent_of_the_mean_size": 0.0, "mean_absolute_difference_in_changes_between_members_as_percent_of_their_mean_size": 0.0}}}, {"quantity": "shift from free Ga(NMe2)3's N bonded to 2 C and Ga, in eV", "methods_and_checks": ["Plane-wave PAW DFT in VASP 6.6.1, as the difference of total energies with and without a core hole, corrected on a surface for the hole's periodic images. Each functional takes the same structure, which r²SCAN+rVV10 in our DFT code relaxed, mostly from a learned potential's proposal. Each element's binding energies are tied to one measured line, so the functionals' agreement on their size shows little, and it's their changes between members that test them. The runs have a frozen core, and on our test molecules r²SCAN's 2p shifts of Al, Si, P and S were on average 6 to 7% larger than all-electron PySCF's, by up to 0.6 eV, and some metals' were off by as large a share or more. A small shift whose initial- and final-state parts nearly cancel can be off by a larger one. A member with unlike atoms of an element gives the sort that its note names. Unless the quantity names an element, that atom can be of another element from one member to the next, as the one that binds comes first. Outside metals each face has its own zero, its vacuum level, so a change of binding energy between faces includes that of their potentials, and spectra wouldn't show it as it stands. Members can differ in their site and coverage, and their own records have the known errors."], "members": [{"member": "hydroxylated α-Al₂O₃(0001), with 15.3 bridging OH per nm²", "note": "1s of N in Ga(NMe2)3, bonded to 2 C and Ga; counted from free Ga(NMe2)3's N bonded to 2 C and Ga; its sort is unchecked against measurements", "r²SCAN": -1.25, "HSE06": -1.26, "PBEsol": -1.24}, {"member": "α-cristobalite SiO₂(101) with 4.9 single silanols per nm²", "note": "1s of N in Ga(NMe2)3, bonded to 2 C and Ga; the mean of 1 at 0.12 and 2 at 0.51 in r²SCAN; counted from free Ga(NMe2)3's N bonded to 2 C and Ga; its sort is unchecked against measurements", "r²SCAN": 0.38, "HSE06": 0.4, "PBEsol": 0.38}], "agreement": {"margin": 0.1, "all methods": {"on_each_member's_sign": {"agree": 2, "disagree": 0}, "on_each_pair's_order": {"agree": 1, "disagree": 0}}, "HSE06 against r²SCAN": {"on_each_member's_sign": {"agree": 2, "disagree": 0}, "on_each_pair's_order": {"agree": 1, "disagree": 0}, "mean_difference": 0.005, "mean_absolute_difference_as_percent_of_the_mean_size": 1.8, "mean_absolute_difference_in_changes_between_members_as_percent_of_their_mean_size": 1.8}, "PBEsol against r²SCAN": {"on_each_member's_sign": {"agree": 2, "disagree": 0}, "on_each_pair's_order": {"agree": 1, "disagree": 0}, "mean_difference": 0.005, "mean_absolute_difference_as_percent_of_the_mean_size": 0.6, "mean_absolute_difference_in_changes_between_members_as_percent_of_their_mean_size": 0.6}}}, {"quantity": "C 1s binding energy from the clean face's vacuum level, in eV", "methods_and_checks": ["Plane-wave PAW DFT in VASP 6.6.1, as the difference of total energies with and without a core hole, corrected on a surface for the hole's periodic images. Each functional takes the same structure, which r²SCAN+rVV10 in our DFT code relaxed, mostly from a learned potential's proposal. Each element's binding energies are tied to one measured line, so the functionals' agreement on their size shows little, and it's their changes between members that test them. The runs have a frozen core, and on our test molecules r²SCAN's 2p shifts of Al, Si, P and S were on average 6 to 7% larger than all-electron PySCF's, by up to 0.6 eV, and some metals' were off by as large a share or more. A small shift whose initial- and final-state parts nearly cancel can be off by a larger one. A member with unlike atoms of an element gives the sort that its note names. Unless the quantity names an element, that atom can be of another element from one member to the next, as the one that binds comes first. Outside metals each face has its own zero, its vacuum level, so a change of binding energy between faces includes that of their potentials, and spectra wouldn't show it as it stands. Members can differ in their site and coverage, and their own records have the known errors."], "members": [{"member": "hydroxylated α-Al₂O₃(0001), with 15.3 bridging OH per nm²", "note": "1s of C in Ga(NMe2)3, bonded to 3 H and N; its sort is unchecked against measurements", "r²SCAN": 289.78, "HSE06": 289.79, "PBEsol": 289.76}, {"member": "α-cristobalite SiO₂(101) with 4.9 single silanols per nm²", "note": "1s of C in Ga(NMe2)3, bonded to 3 H and N; its sort is unchecked against measurements", "r²SCAN": 291.25, "HSE06": 291.28, "PBEsol": 291.24}], "agreement": {"margin": 0.1, "all methods": {"on_each_member's_sign": {"agree": 2, "disagree": 0}, "on_each_pair's_order": {"agree": 1, "disagree": 0}}, "HSE06 against r²SCAN": {"on_each_member's_sign": {"agree": 2, "disagree": 0}, "on_each_pair's_order": {"agree": 1, "disagree": 0}, "mean_difference": 0.02, "mean_absolute_difference_as_percent_of_the_mean_size": 0.0, "mean_absolute_difference_in_changes_between_members_as_percent_of_their_mean_size": 1.4}, "PBEsol against r²SCAN": {"on_each_member's_sign": {"agree": 2, "disagree": 0}, "on_each_pair's_order": {"agree": 1, "disagree": 0}, "mean_difference": -0.015, "mean_absolute_difference_as_percent_of_the_mean_size": 0.0, "mean_absolute_difference_in_changes_between_members_as_percent_of_their_mean_size": 0.7}}}, {"quantity": "shift from free Ga(NMe2)3's C bonded to 3 H and N, in eV", "methods_and_checks": ["Plane-wave PAW DFT in VASP 6.6.1, as the difference of total energies with and without a core hole, corrected on a surface for the hole's periodic images. Each functional takes the same structure, which r²SCAN+rVV10 in our DFT code relaxed, mostly from a learned potential's proposal. Each element's binding energies are tied to one measured line, so the functionals' agreement on their size shows little, and it's their changes between members that test them. The runs have a frozen core, and on our test molecules r²SCAN's 2p shifts of Al, Si, P and S were on average 6 to 7% larger than all-electron PySCF's, by up to 0.6 eV, and some metals' were off by as large a share or more. A small shift whose initial- and final-state parts nearly cancel can be off by a larger one. A member with unlike atoms of an element gives the sort that its note names. Unless the quantity names an element, that atom can be of another element from one member to the next, as the one that binds comes first. Outside metals each face has its own zero, its vacuum level, so a change of binding energy between faces includes that of their potentials, and spectra wouldn't show it as it stands. Members can differ in their site and coverage, and their own records have the known errors."], "members": [{"member": "hydroxylated α-Al₂O₃(0001), with 15.3 bridging OH per nm²", "note": "1s of C in Ga(NMe2)3, bonded to 3 H and N; counted from free Ga(NMe2)3's C bonded to 3 H and N; its sort is unchecked against measurements", "r²SCAN": -1.26, "HSE06": -1.27, "PBEsol": -1.27}, {"member": "α-cristobalite SiO₂(101) with 4.9 single silanols per nm²", "note": "1s of C in Ga(NMe2)3, bonded to 3 H and N; counted from free Ga(NMe2)3's C bonded to 3 H and N; its sort is unchecked against measurements", "r²SCAN": 0.21, "HSE06": 0.22, "PBEsol": 0.21}], "agreement": {"margin": 0.1, "all methods": {"on_each_member's_sign": {"agree": 2, "disagree": 0}, "on_each_pair's_order": {"agree": 1, "disagree": 0}}, "HSE06 against r²SCAN": {"on_each_member's_sign": {"agree": 2, "disagree": 0}, "on_each_pair's_order": {"agree": 1, "disagree": 0}, "mean_difference": 0.0, "mean_absolute_difference_as_percent_of_the_mean_size": 1.4, "mean_absolute_difference_in_changes_between_members_as_percent_of_their_mean_size": 1.4}, "PBEsol against r²SCAN": {"on_each_member's_sign": {"agree": 2, "disagree": 0}, "on_each_pair's_order": {"agree": 1, "disagree": 0}, "mean_difference": -0.005, "mean_absolute_difference_as_percent_of_the_mean_size": 0.7, "mean_absolute_difference_in_changes_between_members_as_percent_of_their_mean_size": 0.7}}}, {"quantity": "shift from the substrate's own line, of a surface atom that the species has changed, in eV", "methods_and_checks": ["Plane-wave PAW DFT in VASP 6.6.1, as the difference of total energies with and without a core hole, corrected on a surface for the hole's periodic images. Each functional takes the same structure, which r²SCAN+rVV10 in our DFT code relaxed, mostly from a learned potential's proposal. Each element's binding energies are tied to one measured line, so the functionals' agreement on their size shows little, and it's their changes between members that test them. The runs have a frozen core, and on our test molecules r²SCAN's 2p shifts of Al, Si, P and S were on average 6 to 7% larger than all-electron PySCF's, by up to 0.6 eV, and some metals' were off by as large a share or more. A small shift whose initial- and final-state parts nearly cancel can be off by a larger one. A member with unlike atoms of an element gives the sort that its note names. Unless the quantity names an element, that atom can be of another element from one member to the next, as the one that binds comes first. Outside metals each face has its own zero, its vacuum level, so a change of binding energy between faces includes that of their potentials, and spectra wouldn't show it as it stands. Members can differ in their site and coverage, and their own records have the known errors."], "members": [{"member": "hydroxylated α-Al₂O₃(0001), with 15.3 bridging OH per nm²", "note": "1s of surface O bonded to H and 2 Al, and to Ga of the species; its sort is unchecked against measurements", "r²SCAN": 1.93, "HSE06": 1.95, "PBEsol": 1.79}, {"member": "α-cristobalite SiO₂(101) with 4.9 single silanols per nm²", "note": "1s of surface O bonded to H and Si, and to Ga of the species; its sort is unchecked against measurements", "r²SCAN": 1.28, "HSE06": 1.3, "PBEsol": 1.2}], "agreement": {"margin": 0.1, "all methods": {"on_each_member's_sign": {"agree": 2, "disagree": 0}, "on_each_pair's_order": {"agree": 1, "disagree": 0}}, "HSE06 against r²SCAN": {"on_each_member's_sign": {"agree": 2, "disagree": 0}, "on_each_pair's_order": {"agree": 1, "disagree": 0}, "mean_difference": 0.02, "mean_absolute_difference_as_percent_of_the_mean_size": 1.2, "mean_absolute_difference_in_changes_between_members_as_percent_of_their_mean_size": 0.0}, "PBEsol against r²SCAN": {"on_each_member's_sign": {"agree": 2, "disagree": 0}, "on_each_pair's_order": {"agree": 1, "disagree": 0}, "mean_difference": -0.11, "mean_absolute_difference_as_percent_of_the_mean_size": 6.9, "mean_absolute_difference_in_changes_between_members_as_percent_of_their_mean_size": 9.2}}}]}